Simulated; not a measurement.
{"formula": "Cs2Hg3Sn2S8", "space_group": "P-1", "property": "electronic permittivity and Born charges", "method": {"name": "HSE06 perturbation theory, with the ions held, on the structure from r²SCAN+rVV10", "program": "dft", "known_error": "In our tests of HSE06 on 19 crystals without moments, the electronic permittivity was typically 2% from the measured one, and at worst 35% too low."}, "notes": ["The indices and the reflectance, at normal incidence, hold well below the gap and above the vibrations, and the polarisability is by Clausius and Mossotti's relation. A single permittivity is a mean over directions, and the single index and the reflectance follow from the mean electronic permittivity. The principal indices are listed lowest first, and the birefringence is their spread.", "Tensors have x along a and y in the plane of a and b, and a Born tensor is that of the atom at its site's listed position, with a row for each direction of the field. An element's sites are numbered in the structure's order.", "The structure's stability wasn't tested in HSE06.", "The values leave out spin–orbit coupling.", "The remaining notes are on the crystal's structure and ground state.", "The gap in r²SCAN+rVV10 is typically 20 to 30% too narrow, by our tests."], "caution": "Some of these results are doubtful; see the notes after them.", "structure": {"cell": {"a": 6.818, "b": 7.895, "c": 9.124, "alpha": 107.66, "beta": 92.71, "gamma": 109.44}, "sites": [["Cs", "2i", 0.3877, 0.5423, 0.7524], ["Hg", "1a", 0, 0, 0], ["Hg", "2i", 0.1652, 0.9135, 0.622], ["Sn", "2i", 0.2432, 0.8328, 0.2379], ["S", "2i", -0.0068, 0.6987, -0.0036], ["S", "2i", 0.1662, 0.6364, 0.3982], ["S", "2i", 0.2272, 0.1362, 0.3842], ["S", "2i", 0.4245, 0.1385, 0.8507]], "relaxed_in": "r²SCAN+rVV10", "starting_structure": "a calculated one from the Materials Project"}, "values": {"electronic_permittivity": 4.85, "refractive_index": 2.2, "principal_refractive_indices": [2.118, 2.203, 2.282], "birefringence": 0.165, "reflectance_below_the_gap": 0.141, "electronic_polarisability_Å3_per_formula_unit": 58.4, "electronic_permittivity_tensor": [[5.17, -0.16, -0.02], [-0.16, 4.52, -0.02], [-0.02, -0.02, 4.85]], "born_charges_e": [{"site": "Cs", "mean": 1.44, "tensor": [[1.39, 0.06, -0.01], [0.03, 1.54, 0.05], [0, 0.14, 1.4]]}, {"site": "Hg1", "mean": 1.66, "tensor": [[1.45, -0.54, -0.22], [-0.41, 2.06, -0.51], [-0.14, -0.9, 1.45]]}, {"site": "Hg2", "mean": 1.98, "tensor": [[2.67, 0.09, 0.41], [-0.07, 1.09, 0.32], [-0.36, 0.41, 2.2]]}, {"site": "Sn", "mean": 2.94, "tensor": [[3.53, -0.29, -0.53], [-0.01, 2.18, -0.45], [0.59, -0.14, 3.1]]}, {"site": "S1", "mean": -1.64, "tensor": [[-1.67, 0.33, -0.43], [0.27, -1.52, 0.22], [-0.55, 0.17, -1.72]]}, {"site": "S2", "mean": -1.72, "tensor": [[-1.53, 0.14, 0.34], [0.13, -1.64, 0.14], [0.19, 0.2, -2.0]]}, {"site": "S3", "mean": -1.99, "tensor": [[-2.43, 0.51, 0.27], [0.23, -1.59, 0.01], [0.28, -0.04, -1.96]]}, {"site": "S4", "mean": -1.84, "tensor": [[-2.67, -0.56, 0.07], [-0.36, -1.1, -0.04], [-0.07, -0.29, -1.75]]}]}, "ground_state": {"method": "r²SCAN+rVV10", "program": "dft", "energy_above_hull_meV_per_atom": 0, "magnetic_order": "none"}, "notes_on_the_results": {"notes": ["Those differ slightly, which adds to the error of any difference between the runs, and can by itself fail a check.", "The field's k-mesh was a little too coarse. So HSE06's response is corrected by two thirds of the change that r²SCAN shows from that mesh to a converged one, since HSE06's electronic permittivity changed by about that share in our tests. Uncorrected, the mean electronic permittivity is 4.74."]}, "run_times": {"this_property": ["HSE06 single point (15 atoms, 12 k-points): 16 s on 16 vCPUs (Intel Xeon).", "HSE06 DFPT permittivity and Born charges with their ground state (15 atoms, 12 k-points): 13 min on 32 vCPUs (AMD EPYC).", "r²SCAN DFPT permittivity and Born charges with their ground state (15 atoms, 12 k-points): 53 s on 16 vCPUs (Intel Xeon).", "r²SCAN DFPT permittivity and Born charges with their ground state (15 atoms, 48 k-points, further k-points of its own for the field's response): 1.8 min on 16 vCPUs (Intel Xeon).", "Together these used 7.5 vCPU-hours."]}}